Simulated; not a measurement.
{"formula": "MgNi2Bi4", "space_group": "Cmcm", "property": "relaxed structure and formation energy", "method": {"name": "r²SCAN+rVV10", "program": "dft", "known_error": "On layered crystals in our tests, it missed measured formation enthalpies by 0.08 eV per atom and volumes by 1.9% on average. Its competing phases and elements may have used one too. Put on one zero, their energies agreed within 0.13 meV per atom in nine of ten, but about one magnetic run in fifty ended in another state."}, "notes": ["A learned potential took the relaxation's first steps, and DFT finished it. No distortion of lower symmetry was looked for, except any that an order of spins or orbitals brings, so the crystal may be unstable against one.", "The values with spin–orbit coupling rest on a further run, with no atom moved. All the others leave it out. In our tests on four compounds of Pb, formation energies lay 0.12 eV per atom below measured enthalpies on average without the coupling, and 0.03 below with it.", "The hull is built from a list of measured and predicted phases of these elements, in the same method. Most of those were relaxed by a learned potential and then loosely by DFT, which in a few left the potential's cell as it was.", "In our tests the cohesive energies of 22 transition metals missed by 0.4 eV per atom on average, and a compound carries its elements' errors in proportion.", "Without spin–orbit coupling, which lowers free atoms of Tl, Pb, Bi and Po, the cohesive energy is too high.", "The states at the Fermi level are averaged over about 0.1 eV.", "A label such as Ni1 counts that element's sites, in the structure's order.", "The formation energy is relative to hcp Mg, ferromagnetic fcc Ni and rhombohedral Bi.", "Our list of phases has no other structure of this formula, so none was compared."], "values": {"formation_energy_eV_per_atom": -0.116, "energy_above_hull_meV_per_atom": 0, "cohesive_energy_eV_per_atom": 3.23, "band_gap_eV": 0.0, "states_at_fermi_level_per_eV_per_atom": 0.41, "unenhanced_sommerfeld_coefficient_mJ_per_K2_per_mol_of_atoms": 0.97, "density_g_per_cm3": 9.69, "volume_Å3_per_atom": 23.94, "magnetic_order": "none", "formation_energy_with_spin_orbit_eV_per_atom": -0.077, "band_gap_with_spin_orbit_eV": 0.0, "states_at_fermi_level_with_spin_orbit_per_eV_per_atom": 0.46, "dimensions_of_bonding": 2, "is_polar": false, "nearest_neighbours_Å": {"Ni–Ni": 2.51, "Mg–Ni": 2.55, "Ni–Bi": 2.69}, "neighbours": {"Mg": "2 Ni at 2.55 Å (180° apart) and 8 Bi (4 at 3.18 and 4 at 3.20 Å)", "Ni1": "2 Ni at 2.51 Å, 1 Mg at 2.55 Å and 6 Bi (4 at 2.71 and 2 at 2.78 Å)", "Ni2": "2 Ni at 2.51 Å, 1 Mg at 2.55 Å and 6 Bi (4 at 2.69 and 2 at 2.79 Å)", "Bi1": "3 Ni (2 at 2.69 and 1 at 2.78 Å), 2 Mg at 3.18 Å and 1 Bi at 3.31 Å", "Bi2": "3 Ni (2 at 2.71 and 1 at 2.79 Å), 2 Mg at 3.20 Å and 2 Bi at 3.36 and 3.42 Å"}, "shortest_distances_of_other_pairs_Å": {"Mg–Mg": 4.0}, "lowest_mixture_of_other_formulas": [{"formula": "NiBi2", "space_group": "Pnnm", "share_of_atoms": 0.429, "formation_energy_eV_per_atom": -0.003, "structure_is_by_analogy": true}, {"formula": "MgNiBi", "space_group": "F-43m", "share_of_atoms": 0.429, "formation_energy_eV_per_atom": -0.208, "structure_is_from": "the Materials Project"}, {"formula": "Bi", "share_of_atoms": 0.143}], "energy_above_that_mixture_meV_per_atom": -26}, "structure": {"cell": {"a": 3.997, "b": 13.25, "c": 12.659}, "sites": [["Mg", "4c", 0, 0.2032, 0.25], ["Ni", "4c", 0, 0.0106, 0.25], ["Ni", "4c", 0, 0.3957, 0.25], ["Bi", "8f", 0, 0.1581, 0.6191], ["Bi", "8f", 0, 0.4358, 0.6173]], "relaxed_in": "r²SCAN+rVV10", "before_relaxation": {"source": "a calculated one from the Open Quantum Materials Database", "space_group": "Cmcm", "cell": {"a": 4.052, "b": 13.373, "c": 12.77}, "sites": [["Mg", "4c", 0, 0.2033, 0.25], ["Ni", "4c", 0, 0.0106, 0.25], ["Ni", "4c", 0, 0.3951, 0.25], ["Bi", "8f", 0, 0.1576, 0.6171], ["Bi", "8f", 0, 0.4356, 0.616]]}}, "notes_on_the_results": {"notes": ["The strongest bonds, judged by their lengths, form layers, and the shortest contact between those is Bi–Bi at 3.42 Å.", "The relaxed crystal is itself among the listed phases, one from OQMD.", "No lower state came from starting with parallel or opposed spins."]}, "run_times": {"relaxation_and_ground_state": ["r²SCAN+rVV10 single point, 2 runs (14 atoms): 17 s (96 k-points, light settings) and 24 s (24 k-points, spin-polarised) on 4 vCPUs (AMD EPYC).", "r²SCAN+rVV10 single point, 9 runs (spin-polarised, light settings): from 8 s (14 atoms, 96 k-points) to 29 s (28 atoms, 48 k-points) on 16 vCPUs, summing to 2.4 min.", "r²SCAN+rVV10 relaxation, 2 runs (14 atoms): 15 s (108 k-points, 7 steps) and 32 s (288 k-points, 5 steps) on 16 vCPUs (AMD EPYC).", "r²SCAN+rVV10 single point with band energies (14 atoms, 180 k-points, bands at 124 k-points): 17 s on 16 vCPUs (AMD EPYC).", "r²SCAN+rVV10 single point with density of states (14 atoms, 96 k-points, 768-point k-mesh for the density of states): 18 s on 16 vCPUs (AMD EPYC).", "r²SCAN+rVV10+SOC single point with density of states (14 atoms, 96 k-points, 768-point k-mesh for the density of states): 64 s on 16 vCPUs (AMD EPYC).", "Together these used 79 vCPU-minutes."]}}